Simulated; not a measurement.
{"formula": "Rb8Fe2O7", "space_group": "P2_1/c", "property": "surface energy and band edges", "of": {"face": "(1 1 0)", "terminations": ["Rb, with Rb at 0.49 Å beneath it as cut", "Rb, with O at 0.16 Å and Rb at 0.49 Å beneath it as cut"]}, "method": {"name": "r²SCAN+U (U = 2.5 eV on Fe) on a slab, with HSE06 for the band edges that are marked so", "program": "dft", "known_error": "Magnets with a gap are untested, and on ten faces of other crystals ionisation energies were on average 0.8 eV too low in r²SCAN and 0.4 eV off in HSE06, and up to 1.7 and 1.1 too low. No slab in those tests had a U."}, "notes": ["The slab was started in the crystal's magnetic order, and no other was tried at the face.", "The band edges are the crystal's own, and leave out the face's states in the gap, which either side may hold.", "The moments are sizes, for each element's outermost atoms, however deep those lie. Each is within a sphere whose radius is about 0.4 of its atom's shortest bond, so a change in that bond at the face changes the value by that alone.", "The cut isn't flat, but goes round some atoms.", "The cut breaks 12.6 Rb–O (2.76 to 3.06 Å) and 0.8 Fe–O (1.95 Å) bonds per nm², for the two new faces together.", "The slab's two sides differ, so its energy and stress are their means, and any pair of numbers is in the order of the terminations.", "With a U, the d or f electrons at a face may have several states, and no other was sought.", "The slab is bare and stoichiometric. A learned potential (PET-OMat) chose its cut and starting positions, from which r²SCAN+U relaxed it, with its middle held. A reconstruction may have been missed.", "The remaining notes are on the crystal's structure and ground state.", "In our tests on oxides, the gap in r²SCAN with a U missed measured ones by 0.5 eV on average, and was about as often too wide as too narrow.", "r²SCAN+U can choose the wrong magnetic order, or give one to a crystal that really has none."], "caution": "Some of these results are doubtful; see the notes after them.", "structure": {"cell": {"a": 6.975, "b": 17.394, "c": 6.916, "beta": 118.98}, "sites": [["Rb", "4e", 0.2188, 0.1904, 0.4533], ["Rb", "4e", 0.2293, 0.5046, 0.9601], ["Rb", "4e", 0.235, 0.7109, 0.9507], ["Rb", "4e", 0.3623, 0.0806, 0.0051], ["Fe", "4e", 0.142, 0.5965, 0.5012], ["O", "2a", 0, 0, 0], ["O", "4e", 0.0425, 0.1763, 0.9956], ["O", "4e", 0.1651, 0.6042, 0.2398], ["O", "4e", 0.4197, 0.5997, 0.7586]], "relaxed_in": "r²SCAN+U (U = 2.5 eV on Fe)", "starting_structure": "a calculated one from the Materials Project", "slab": {"atoms": 204, "thickness_A": 17.3, "surface_cell": {"a": 13.83, "b": 18.74, "gamma": 79.6}}}, "values": {"mean_surface_energy_J_per_m2": 0.41, "ionisation_energy_eV": [2.16, 2.12], "electron_affinity_eV": [0.1, 0.07], "ionisation_energy_hse06_eV": [2.79, 2.76], "electron_affinity_hse06_eV": [-0.11, -0.15], "filled_surface_states_above_valence_top_eV": 0.4, "empty_surface_states_below_conduction_bottom_eV": 0.95, "mean_tensile_surface_stress_averaged_over_directions_N_per_m": 0.2, "outer_atoms_move_out_from_slab_middle_A": [{"Rb": 0.01}, {"Rb": 0.01}], "moment_within_spheres_of_topmost_atoms_μB": [{"Fe": 3.25}, {"Fe": 3.05}], "their_moment_within_spheres_in_the_crystal_μB": [{"Fe": 3.7}, {"Fe": 3.7}]}, "ground_state": {"method": "r²SCAN+U", "program": "dft", "energy_above_hull_meV_per_atom": 0, "magnetic_order": "antiferromagnetic"}, "notes_on_the_results": {"notes": ["Relaxing moves O atoms by up to 1.2 Å, so the values are of a face that has rearranged, and may no longer end as it was cut.", "The lowest of the face's empty states lies only 1.02 eV under the lower of the two vacuum levels. If it's on that side, it may reach well outside the face.", "Another cut of this face, which the learned potential puts about as low or lower, wasn't calculated to the end or failed a check."]}, "run_times": {"this_property": ["The learned potential PET-OMat, first guess at the structure, which DFT may not use (68 atoms): 13 s on 4 vCPUs (Intel Xeon).", "The learned potential PET-OMat, screening and relaxations of candidate slabs, 6 runs: from 14 s (at most 96 atoms) to 11 min (at most 200 atoms, 6 faces) on 16 vCPUs, summing to 28 min.", "r²SCAN+U relaxation in a fixed cell, 6 runs (spin-polarised, cell with vacuum): from 4.2 min (68 atoms, 6 k-points, 6 steps) to 19 min (136 atoms, 2 k-points, 11 steps) on 16 vCPUs (Intel Xeon), summing to 68 min.", "r²SCAN+U relaxation in a fixed cell, 5 runs (spin-polarised, cell with vacuum): from 11 min (204 atoms, 4 k-points, 7 steps) to 47 min (204 atoms, 4 k-points, 14 steps) on 32 vCPUs, summing to 2.3 h.", "r²SCAN+U single point, 18 runs (spin-polarised): from 35 s (68 atoms, 6 k-points, cell with vacuum) to 26 min (204 atoms, 4 k-points, cell with vacuum) on 16 vCPUs, summing to 3.0 h.", "r²SCAN+U single point, 7 runs (spin-polarised, cell with vacuum): from 12 min (204 atoms, 6 k-points) to 90 min (204 atoms, 12 k-points) on 32 vCPUs (Intel Xeon), summing to 5.0 h.", "r²SCAN+U single point with band energies, 2 runs (6 k-points, spin-polarised): 61 s (68 atoms, bands at 1 k-point) and 15 min (136 atoms, bands at 17 k-points, cell with vacuum) on 16 vCPUs (Intel Xeon).", "r²SCAN+U single point with band energies, 3 runs (204 atoms, 6 k-points, spin-polarised, cell with vacuum): from 23 min to 43 min (both of those: bands at 10 k-points) on 32 vCPUs (Intel Xeon), summing to 94 min.", "HSE06 single point with band energies (68 atoms, 4 k-points, bands at 1 k-point, spin-polarised): 4.2 min on 32 vCPUs (AMD EPYC).", "HSE06 single point, 3 runs (2 k-points, spin-polarised, cell with vacuum): from 2.9 min (68 atoms) to 24 min (136 atoms) on 16 vCPUs, summing to 37 min.", "HSE06 single point, out of memory, 2 runs (136 atoms, spin-polarised, cell with vacuum): 19 s (4 k-points) and 25 s (2 k-points) on 16 vCPUs.", "Together these used 374 vCPU-hours.", "These runs were for 5 cuts of its faces together."]}}